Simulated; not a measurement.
{"film": "amorphous In–Ga oxide (In:Ga = 2:1)", "defect": "one H in an oxygen vacancy", "method": "Plane-wave PAW DFT in VASP 6.6.1, with the potentials In_d, Ga_d_GW, Zn, O and H, at 450 eV, in a periodic amorphous cell of about 72 metal atoms, made self-consistent at the one k-point (¼, ¼, ¼). Each run begins with a rough one in PBEsol, which in a charged cell gives a BRMIX warning, as it starts from neutral atoms. Every run is a single point at a structure that r²SCAN relaxed in our DFT code, in a cell that a learned potential had quenched. A defect's structure is a minimum from a search about one site. It needn't be the lowest there, nor its charge the stable one. The cell has one defect for about 100 O, and a uniform background cancels any charge. Its O are matched to the perfect film's by the least movement, which also names any vacant site, and a distance from the defect is from the nearest of that site and its H. r²SCAN and LAK are meta-GGAs, and HSE06 is a screened hybrid. A shift is a core electron's binding energy, as XPS sees it, less its element's mean in the perfect cell. An initial-state shift has no hole, and is that of the depth of r²SCAN's 1s level, for the metals too. A shift with the hole comes from the cost in total energy of taking an electron from one atom's O 1s, In 3d, Ga 2p or Zn 2p shell and out of the cell, while the valence electrons relax, without spin, and the atoms and the other core electrons are held. That cost less the 1s level's depth is set against its mean over eight O, or two atoms of that metal, drawn at random from the perfect cell, and the difference is added to the initial-state shift. A defect's cell is aligned with the perfect one on the levels of the half of the atoms that lie furthest from the defect. The atoms described are any hydroxyl's O, the nearest metal to any H on metal and, where electrons are trapped, the nearby metal or pair of metals whose spheres gain most s electrons in r²SCAN. Beside an H, those must also match the metals that hold the electrons in our DFT code. If that leaves no O or no metal, the most changed one is added, which is that within 4 Å whose 1s level the defect moves most, up or down. In, Ga and Zn count as bonded to O within 2.65, 2.35 and 2.5 Å, and to H within 2.45, 2.2 and 2.25, and H to O within 1.3.", "film's_making": "The film is modelled by 8 cubic, periodic and stoichiometric cells of 180 atoms, with no surface and no hydrogen of their own. A learned potential cooled each from a melt, at 10 K/ps from 1,900 to 700 K, at no pressure. r²SCAN relaxed the cells to zero pressure, though a cube keeps a shear stress of about 1 GPa, and aged them: it put a vacancy (neutral, and +2) or a proton at each O, or a hydride beside each metal atom, relaxed, undid that and relaxed again, and kept any form that was over 0.04 eV lower with no O–O or metal–metal bond. A wider search can still find lower ones. A sputtered or ALD film isn't made so, and its structure may differ.", "known_errors": "An initial-state shift can have the wrong sign beside a defect: in our first 450 or so defects, r²SCAN's hole added 0.4 to 1.0 eV at a hydroxyl, and took 0.3 to 1.0 eV from a metal with trapped electrons, 0.2 ± 0.1 from a hydride's metal and 0.1 ± 0.2 from an O beside a vacancy. Beside a charged defect that was alone, with no free carriers, the shifts would be roughly 0.2 eV higher for each positive charge and lower for each negative one, which can be 100% of them, and that isn't added. The few drawn atoms leave the zero of the shifts with a hole unsure by about 0.04 eV, or 8% of a shift of 0.5 eV. In five defects' cells, a cutoff of 600 eV or four k-points moved r²SCAN's shifts by at most 0.01 eV, or 2% of their mean size. Between gases, such shifts were within about 5% of those of PySCF with all electrons, though each metal had only two or three gases. No larger cell was tried, and no second code has repeated a film.", "lab_check": "Against hydroxyls' measured O 1s shifts in eight crystalline hydroxides and oxyhydroxides, r²SCAN's were 14% (0.16 eV) off on average, mostly too small, which passes our bar of 25%. LAK's and HSE06's were 12% off. In amorphous InGaZnO₄, ZnGa₂O₄ and ZnAl₂O₄, seven separations of O 1s from a metal's line, less the same in that metal's own oxide, were 92% (0.23 eV) off in r²SCAN, which misses that bar, though the sources themselves scatter by 0.1 to 0.3 eV. The shifts of metal–metal bonds in GaSe and InSe had the right sign and were 33% too small, but are too few for a test. No shift at a vacancy or a hydride was checked.", "series": "XPS shifts: single H atoms in oxygen vacancies in amorphous In–Ga oxide (In:Ga = 2:1)", "cell": {"name": "cell 4, site 80", "atoms_with_no_defect": "In48 Ga24 O108", "side_Å": 13.19, "film's_density_g/cm³": 6.44}, "charge": "−1", "hydrogen_is": "H on metal", "metals_about_the_vacant_site_in_the_perfect_film": "In2Ga", "atoms_within_4_Å_of_the_defect_or_described_below,_by_their_numbers_in_this_cell,_xyz_in_Å": "the vacant site: -0.05 -0.09 -0.12; H 179: 0.00 0.00 0.00; In 17: 1.64 -0.87 0.05; In 33: -1.63 0.27 0.99; Ga 65: 0.17 -0.90 -2.74; O 83: 0.62 -2.74 0.36; O 143: -2.66 -1.15 -0.12; O 107: 2.18 0.57 1.70; O 101: -1.90 2.12 -0.03; O 121: -0.66 0.96 2.76; O 81: 1.54 -1.87 -1.97; O 112: 3.02 0.28 -1.05; O 129: 0.43 0.96 -3.16; O 78: -1.26 -1.94 2.37; O 160: 1.53 2.92 0.51; In 23: -2.36 -1.36 -2.24; In 14: -1.80 -2.95 0.48; In 18: 0.92 2.31 2.36; In 7: 3.32 1.88 0.21; O 165: -2.59 0.71 -2.96", "about_this_form": ["A wider search in r²SCAN has since found a lower form at this site and charge.", "In r²SCAN this form's highest filled level lies over the conduction edge or within 0.3 eV of it, so in a larger cell the band may take its electrons.", "Its H is bonded as at charge +1, and metals nearby trap the two further electrons. Except in Ga-rich films with no In, such forms nearly always lie over their site's form at +1 in HSE06, even with the Fermi level at the conduction edge.", "The film doesn't go back once this defect is undone, so its changes include a lasting rearrangement."], "atoms": [{"line": "O 1s of atom 101", "is": "the most changed O within 4 Å", "neighbours_(and_how_many_O_each_metal_has)": "In at 2.08 Å (6 O), In at 2.11 Å (6 O), In at 2.13 Å (5 O)", "from_the_defect_Å": 2.84, "in_the_perfect_film": "Ga at 1.92 Å (4 O), In at 2.15 Å (6 O), In at 2.21 Å (6 O), In at 2.46 Å (6 O)", "moved_from_there_Å": 0.39, "initial-state_shift_in_r²SCAN_eV": -0.61, "of_which_the_change_from_the_perfect_film_eV": -0.97, "shift_with_the_hole_eV": {"r²SCAN": -0.67, "LAK": -0.67, "HSE06": -0.7}}, {"line": "In 3d of atom 17", "is": "the nearest metal to an H on metal", "neighbours": "O at 2.11, 2.15, 2.21, 2.26 and 2.26 Å; H at 1.85 Å; nearest metal Ga at 3.01 Å", "from_the_defect_Å": 1.85, "in_the_perfect_film": "O at 2.07, 2.15, 2.20, 2.21, 2.26 and 2.35 Å; nearest metal Ga at 2.99 Å", "moved_from_there_Å": 0.54, "initial-state_shift_in_r²SCAN_eV": -0.07, "of_which_the_change_from_the_perfect_film_eV": -0.14, "shift_with_the_hole_eV": {"r²SCAN": -0.29, "LAK": -0.28, "HSE06": -0.29}}, {"line": "Ga 2p of atom 65", "is": "a metal with a share of the trapped electrons", "neighbours": "O at 1.86, 1.91 and 1.98 Å; nearest metal In at 2.62 Å", "from_the_defect_Å": 2.75, "in_the_perfect_film": "O at 1.82, 1.85, 1.91 and 1.92 Å; nearest metal In at 3.16 Å", "moved_from_there_Å": 2.92, "s_electrons_gained_in_r²SCAN": 0.16, "initial-state_shift_in_r²SCAN_eV": -0.19, "of_which_the_change_from_the_perfect_film_eV": -0.21, "shift_with_the_hole_eV": {"r²SCAN": -0.65, "LAK": -0.75, "HSE06": -0.73}}, {"line": "In 3d of atom 23", "is": "a metal with a share of the trapped electrons", "neighbours": "O at 2.09, 2.15, 2.21 and 2.22 Å; nearest metal Ga at 2.62 Å", "from_the_defect_Å": 3.38, "in_the_perfect_film": "O at 2.05, 2.06, 2.15, 2.18 and 2.34 Å; nearest metal Ga at 3.07 Å", "moved_from_there_Å": 0.72, "s_electrons_gained_in_r²SCAN": 0.06, "initial-state_shift_in_r²SCAN_eV": -0.28, "of_which_the_change_from_the_perfect_film_eV": -0.29, "shift_with_the_hole_eV": {"r²SCAN": -0.7, "LAK": -0.74, "HSE06": -0.75}}], "other_atoms_within_4_Å": {"columns": "the atom (and its neighbours), its distance from the defect in Å, its initial-state shift in r²SCAN, and the change in that from the perfect film, in eV", "rows": ["In 33 (5 O and 1 H, was 6 O) 1.92 -0.14 0.23", "O 83 (In3Ga) 2.77 -0.13 -0.09", "O 143 (In3) 2.82 -0.24 0.00", "O 107 (In3Ga) 2.82 0.02 -0.56", "O 121 (In3) 2.99 -0.39 0.00", "O 81 (In2Ga) 3.02 -0.33 0.12", "O 112 (In3) 3.21 -0.56 -0.29", "O 129 (In2Ga) 3.25 -0.36 -0.10", "O 78 (In3Ga, was In2Ga) 3.31 0.04 0.19", "O 160 (In3, was In3Ga) 3.33 -0.45 -0.95", "In 14 (6 O) 3.40 -0.24 -0.04", "In 18 (5 O) 3.43 -0.02 -0.58", "In 7 (5 O) 3.82 -0.40 -0.48", "O 165 (In4) 3.89 -0.47 -0.49"]}, "initial-state_shifts_in_r²SCAN_of_the_cell's_107_O": {"mean_change_from_the_perfect_film_of_the_11_within_4_Å_eV": -0.28, "greatest_eV": {"here": 0.68, "at_the_same_sites_in_the_perfect_film": 0.6}, "number_over_+0.8_eV": {"here": 0, "at_the_same_sites_in_the_perfect_film": 0}}, "rough_addition_to_the_shifts_beside_the_defect_if_it_were_alone,_with_no_background_or_free_carriers,_as_a_point_charge_in_the_film's_calculated_static_permittivity_eV": -0.17, "mean_seconds_for_one_hole_on_16_vCPUs,_with_the_last_two_starting_from_r²SCAN's_orbitals": {"the start in PBEsol": 294, "r²SCAN": 433, "LAK": 591, "HSE06": 2754}, "run_times": ["r²SCAN ground state, with core levels and field gradients, in VASP, 2 runs (180 atoms): 684 to 1,107 s each on 16 vCPUs (AMD EPYC).", "single points with a core hole in r²SCAN, then LAK, then HSE06, in VASP, 4 runs (180 atoms): 3,387 to 4,721 s each on 16 vCPUs (AMD EPYC, Intel Xeon).", "LAK ground state, with core levels and field gradients, in VASP (180 atoms): 1,147 s on 16 vCPUs (AMD EPYC).", "HSE06 ground state, with core levels and field gradients, in VASP (180 atoms): 3,481 s on 16 vCPUs (Intel Xeon)."]}